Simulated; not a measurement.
{"formula": "ScO", "space_group": "Pmmn", "property": "orbital make-up of the electronic states", "method": {"name": "r²SCAN, with Löwdin's projections of the states", "program": "our DFT code", "known_error": "In our tests on 61 crystals, our DFT code and VASP agreed within 0.05 eV on a centre and 1 point on a share nine times in ten, but another choice of orbitals often changes a share by 10 to 60% of itself, and typically moves a centre by 0.1 eV, or by 0.3 for an early metal's d and 0.7 for a metal's p."}, "notes": ["Our DFT code projects the states on free atoms' orbitals, made orthogonal by Löwdin's method, and our own script averages over energy, so counts and shares are approximate.", "A shell's centre is the mean energy of the middle 80% of its filled states, over all its element's atoms, and its marks are the means around their 10% and 90% points. Its count includes its share of the bonds, so a formally empty shell has one too.", "What a shell has below the lowest energy that is counted, as in the 2s bands of N, O and F, is left out, so its count can be short.", "Energies are from the Fermi level, and states are counted down to −12 eV. A shell may have gaps between its marks, so its centre is a mean and needn't be a level. Weight in a distant band can pull a mark far out, and the centre too.", "Densities of states are of both spins, and are converged to about 5%, except beside narrow peaks and in dips. Those at the Fermi level are averaged over about 0.1 eV, so beside a steep edge they take in its tail.", "The rest of the states lies in shells that aren't named, such as most elements' outer s, or in no orbital, as between the atoms. Most metals' empty p shells aren't projected on, so their neighbours' counts and shares take in part of that weight.", "The d shell of Sc is wide enough to take in part of the neighbours' states, so its weight in the filled states and at the Fermi level can be too high."], "values": {"filled_shells": {"Sc 3d": {"electrons_per_atom": 1.4, "centre_eV": -3.97, "lower_mark_eV": -7.1, "upper_mark_eV": -0.3}, "O 2p": {"electrons_per_atom": 5.0, "centre_eV": -6.24, "lower_mark_eV": -7.1, "upper_mark_eV": -5.3}}, "states_at_the_fermi_level_per_eV_per_atom": 0.21, "mean_states_per_eV_per_atom_in_ranges_from_the_fermi_level": {"−1.5 to 0 eV": 0.31, "−0.3 to 0 eV": 0.24, "0 to 0.3 eV": 0.19, "0 to 1.5 eV": 0.6}, "shares_at_the_fermi_level_percent": {"Sc 3d": 89, "O 2p": 4, "the rest": 7}, "states_at_the_fermi_level_per_eV_per_atom_of_its_element": {"Sc 3d": 0.37, "O 2p": 0.016}}, "structure": {"origin_choice": 2, "cell": {"a": 3.446, "b": 10.207, "c": 4.911}, "sites": [["Sc", "2a", 0.25, 0.25, 0.1835], ["Sc", "4e", 0.25, 0.5732, 0.273], ["O", "2b", 0.25, 0.75, 0.0457], ["O", "4e", 0.25, 0.1079, 0.49]], "relaxed_in": "r²SCAN", "starting_structure": "a calculated one from the Alexandria database"}, "ground_state": {"method": "r²SCAN", "program": "our DFT code", "energy_above_hull_meV_per_atom": 76, "magnetic_order": "none"}, "notes_on_the_results": {"notes": ["Within 1.5 eV of the Fermi level the density of states, per eV and atom and averaged over about 0.1 eV, is highest (0.94) at +0.95 eV. Within 1.5 eV of the Fermi level it is lowest (0.11) at the lower end of that range."]}, "run_times": {"this_property": ["Our DFT code, r²SCAN single point with density of states (12 atoms, 280 k-points, 1,862-point k-mesh for the density of states): 22 s on 16 vCPUs (AMD EPYC)."]}}